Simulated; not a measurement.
{"formula": "C4H7N9", "space_group": "P2_1/c", "property": "refractive index and optical absorption", "method": {"name": "r²SCAN+rVV10 by independent particles, moved to HSE06's gap, without excitons, local fields, phonons or spin–orbit coupling", "program": "dft", "known_error": "In our tests on three crystals of molecules or rare-gas atoms the refractive index was 6 to 9% too high, partly because their relaxed cells are denser than the measured ones."}, "notes": ["Local fields, which are strong in a molecule or a molecular ion, would lower the index most along its bonds, and can halve the birefringence.", "The onsets rest on HSE06's gap, which is too narrow in such crystals, and leave out excitons, which lower a real edge and so take back much of that error, or reverse it. In our two tests, that gap lay 0.3 and 0.4 eV above the measured edge of absorption.", "Coordinates of k are in the reciprocal axes of the conventional cell.", "The remaining notes are on the crystal's structure and ground state.", "In a crystal of molecules, the gap in r²SCAN+rVV10 was typically 35 to 45% narrower than by G₀W₀ in our tests."], "structure": {"cell": {"a": 10.015, "b": 11.226, "c": 6.576, "beta": 91.1}, "sites": [["C", "4e", 0.008, 0.119, 0.2595], ["C", "4e", 0.2548, 0.1727, 0.8616], ["C", "4e", 0.3054, 0.5716, 0.9278], ["C", "4e", 0.4857, 0.1877, 0.9787], ["H", "4e", -0.0112, 0.0801, 0.4076], ["H", "4e", 0.0565, 0.0544, 0.1624], ["H", "4e", 0.0848, 0.6496, 0.311], ["H", "4e", 0.2185, 0.5857, 0.8291], ["H", "4e", 0.2744, 0.5402, 0.0767], ["H", "4e", 0.3734, 0.5069, 0.863], ["H", "4e", 0.3797, 0.0345, 0.9308], ["N", "4e", 0.0518, 0.1688, 0.7623], ["N", "4e", 0.0941, 0.2214, 0.2868], ["N", "4e", 0.1532, 0.099, 0.8084], ["N", "4e", 0.2213, 0.2126, 0.35], ["N", "4e", 0.3135, 0.7128, 0.4156], ["N", "4e", 0.3748, 0.1263, 0.9212], ["N", "4e", 0.373, 0.6851, 0.9495], ["N", "4e", 0.4019, 0.6296, 0.46], ["N", "4e", 0.5009, 0.1944, 0.4826]], "relaxed_in": "r²SCAN+rVV10", "starting_structure": "a measured one from the Crystallography Open Database"}, "values": {"refractive_index_at_long_wavelengths": 1.72, "electronic_permittivity": 2.96, "refractive_index_at_589_nm": 1.75, "refractive_index_at_589_nm_by_polarisation": {"at 18° from c": 1.49, "along b": 1.87, "at 19° from a": 1.87}, "birefringence_at_long_wavelengths": 0.357, "birefringence_at_589_nm": 0.384, "abbe_number": 31, "onset_of_direct_absorption_at_1_per_μm_eV": 4.65, "onset_above_band_gap_eV": 0.0, "onset_of_direct_absorption_at_10_per_μm_eV": 4.69, "direct_absorption_at_589_nm_per_μm": 0, "efficiency_of_an_ideal_solar_cell_0.5_μm_thick_by_direct_absorption_percent": 0.0}, "ground_state": {"method": "r²SCAN+rVV10", "program": "dft", "energy_above_hull_meV_per_atom": 287, "magnetic_order": "none"}, "notes_on_the_results": {"notes": ["Every transition is moved up by 0.98 eV, which makes the least direct gap 4.65 eV, as in HSE06. That is also its band gap.", "The transition across r²SCAN+rVV10's least direct gap, at the zone-boundary point k = (0.5, 0.5, 0), is weak: its Kane energy 2|p|²/m is 0.36 eV, as a mean over polarisations. Several states lie at each end, and the Kane energy is summed over those at one end. The first transition at that point whose mean Kane energy is 1 eV or more lies 1.59 eV higher. But absorption is strong just above that gap, so the transition across the least direct gap doesn't describe the edge.", "Some polarisation reaches 1 per μm at 4.65 eV, and at 4.91 eV all of them do, a spread of 0.26 eV. The first polarisation lies along b and the last at 40° from c, 90° apart.", "Up to 12 eV, the mean ε₂, smoothed by 0.1 eV, has 5 peaks, of which the lowest in energy and the most prominent are 2.1 at 4.8 eV, 6.3 at 6.3 eV, 3.4 at 7.4 eV and 2.1 at 8.7 eV.", "The remaining notes are on the crystal's structure and ground state.", "Its volume ends 6% smaller than in the measured structure from which it began. The calculation leaves out thermal and zero-point expansion."]}, "run_times": {"this_property": ["HSE06 single point with band energies (80 atoms, 12 k-points, bands at 6 k-points): 47 s on 32 vCPUs (Intel Xeon).", "r²SCAN+rVV10 single point with independent-particle optics (80 atoms, 24 k-points, 321 bands, k·p interpolation between the k-points): 71 s on 16 vCPUs (Intel Xeon).", "r²SCAN+rVV10 single point with independent-particle optics (80 atoms, 24 k-points, 1 k-point for the optics, 118 empty bands): 56 s on 16 vCPUs (Intel Xeon).", "Together these used 59 vCPU-minutes."]}}